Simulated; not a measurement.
{"formula": "LiBaIrF6", "space_group": "P312", "property": "refractive index and optical absorption", "method": {"name": "r²SCAN with spin–orbit coupling, by independent particles, with the shift that would give HSE06's gap without the coupling, and without excitons, local fields or phonons", "program": "dft", "known_error": "In our tests it missed 15 measured gaps of compounds of Tl, Pb or Bi by 0.4 eV on average, mostly too low, and eight refractive indices were 4% too high."}, "notes": ["Each transition is smeared by 0.1 eV, which limits how well an onset is placed.", "If this gap lies between the filled and the empty d levels of Ir, excitations within that shell can absorb light far below it.", "The onsets share the error of HSE06's gap. We have no test on such crystals, and in our tests on nine compounds of Pd, Pt or Ir without moments, none an oxide, fluoride or chloride, HSE06 missed the measured gap by 0.3 eV on average, either way.", "The remaining notes are on the crystal's structure and ground state.", "In our tests on compounds of Rh, Ir, Pd, Pt or Au with oxygen or a halogen, the gap in r²SCAN was typically 30 to 50% narrower than HSE06's, which may itself be too wide.", "With spin–orbit coupling a gap in r²SCAN is usually too narrow, so it needn't be nearer the real one than the gap without."], "caution": "Some of these results are doubtful; see the notes after them.", "structure": {"cell": {"a": 5.339, "c": 5.643}, "sites": [["Li", "1a", 0, 0, 0], ["Ba", "1d", "1/3", "2/3", 0.5], ["Ir", "1e", "2/3", "1/3", 0], ["F", "6l", 0.3389, 0.0334, 0.8027]], "relaxed_in": "r²SCAN", "starting_structure": "a calculated one from the Alexandria database"}, "values": {"refractive_index_at_long_wavelengths": 1.53, "electronic_permittivity": 2.35, "refractive_index_at_589_nm": 1.54, "refractive_index_at_589_nm_by_polarisation": {"across c": 1.54, "along c": 1.55}, "birefringence_at_long_wavelengths": 0.005, "birefringence_at_589_nm": 0.005, "abbe_number": 72, "onset_of_direct_absorption_at_1_per_μm_eV": 5.17, "onset_above_band_gap_eV": 0.83, "onset_of_direct_absorption_at_10_per_μm_eV": 8.84, "direct_absorption_at_589_nm_per_μm": 0, "efficiency_of_an_ideal_solar_cell_0.5_μm_thick_by_direct_absorption_percent": 0.0}, "ground_state": {"method": "r²SCAN", "program": "dft", "energy_above_hull_meV_per_atom": 72, "magnetic_order": "none"}, "notes_on_the_results": {"notes": ["Every transition is moved up by 1.65 eV, which without the coupling would make the least direct gap 4.71 eV, as in HSE06. The coupling narrows r²SCAN's least direct gap by 0.36 eV, to 2.70 eV, which the shift makes 4.35 eV. It narrows r²SCAN's band gap by 0.36 eV, and the same change turns the 4.70 eV in HSE06 into 4.34 eV.", "Direct absorption that is under 1 per μm, but can still matter in a thick piece, begins at the least direct gap of 4.35 eV.", "Some polarisation reaches 1 per μm at 4.49 eV, but from 4.61 to 5.12 eV none does, and only at 5.22 eV do they all. By axis, it is first reached at 5.22 eV across c and 4.49 eV along c. In between, the strongest absorption falls back to 0.00 per μm, at 4.89 eV.", "Up to 11 eV, the mean ε₂, smoothed by 0.1 eV, has peaks of 2.8 at 9.4 eV and 4.5 at 10.2 eV.", "Without the coupling, by the same functional and shift, absorption would reach 1 per μm at 4.75 eV, which is 0.05 eV above its band gap of 4.70 eV; the index at 589 nm would be 1.55; the Abbe number would be 71.1; a film's efficiency would be 0.0%.", "A weaker band lies below the main absorption, and the onset at 1 per μm may be either's."]}, "run_times": {"this_property": ["r²SCAN single point (9 atoms, 81 k-points): 10 s on 4 vCPUs (Intel Xeon).", "HSE06 single point with band energies (9 atoms, 4×4×4 k-mesh, bands at 4 k-points): 35 s on 16 vCPUs (Intel Xeon).", "r²SCAN+SOC single point with band energies (9 atoms, 81 k-points, with a search for the band edges over many further k-points): 15 s on 16 vCPUs (Intel Xeon).", "r²SCAN+SOC single point with independent-particle optics (9 atoms, 5×5×5 k-mesh, 25×25×25 k-mesh for the optics, 152 bands): 12 min on 16 vCPUs (Intel Xeon).", "r²SCAN single point with independent-particle optics (9 atoms, 5×5×5 k-mesh, 25×25×25 k-mesh for the optics, 76 bands): 2.6 min on 16 vCPUs (Intel Xeon).", "r²SCAN single point with independent-particle optics (9 atoms, 150 k-points, 75-point k-mesh for the optics, 76 bands, k·p interpolation between the k-points): 39 s on 4 vCPUs (Intel Xeon).", "Together these used 4.3 vCPU-hours."]}}